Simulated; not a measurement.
{"series": "Core levels of the products of the adsorption of compounds of S on bare Mo(110)", "what_changes": "the ligands", "about": "These values are gathered from the members' own records, and the series may have further members that aren't given here. A pair of members is compared in the methods that have both. The methods disagree on it if two put it in opposite orders, each by more than any stated margin, and it's otherwise too close to tell if one is within that margin. Signs are counted likewise. A percentage is null where the mean size is within the margin. Agreement between methods doesn't show that they're right.", "quantities": [{"quantity": "shift of the named atom's line from the free molecule's, in eV", "methods_and_checks": ["Plane-wave PAW DFT in VASP 6.6.1, as the difference of total energies with and without a core hole, corrected on a surface for the hole's periodic images. Each functional takes the same structure, which r²SCAN+rVV10 in our DFT code relaxed, mostly from a learned potential's proposal. Each element's binding energies are tied to one measured line, so the functionals' agreement on their size shows little, and it's their changes between members that test them. The runs have a frozen core, and on our test molecules r²SCAN's 2p shifts of Al, Si, P and S were on average 6 to 7% larger than all-electron PySCF's, by up to 0.6 eV, and some metals' were off by as large a share or more. A small shift whose initial- and final-state parts nearly cancel can be off by a larger one. A member with unlike atoms of an element gives the sort that its note names. Unless the quantity names an element, that atom can be of another element from one member to the next, as the one that binds comes first. Outside metals each face has its own zero, its vacuum level, so a change of binding energy between faces includes that of their potentials, and spectra wouldn't show it as it stands. Members can differ in their site and coverage, and their own records have the known errors."], "members": [{"member": "SOCl2", "note": "2p3/2 of Cl, bonded to 3 Mo of the surface; counted from free SOCl2's Cl bonded to S", "r²SCAN": -2.46, "RPBE": -2.5, "PBEsol": -2.27}, {"member": "SF4", "note": "2p3/2 of S, bonded to 4 Mo of the surface; counted from free SF4's S bonded to 4 F; its sort is unchecked against measurements", "r²SCAN": -11.2, "RPBE": -10.87, "PBEsol": -10.53}, {"member": "SF6", "note": "2p3/2 of S, bonded to 4 Mo of the surface; counted from free SF6's S bonded to 6 F; its sort is unchecked against measurements", "r²SCAN": -13.93, "RPBE": -13.48, "PBEsol": -13.09}], "agreement": {"margin": 0.1, "all methods": {"on_each_member's_sign": {"agree": 3, "disagree": 0}, "on_each_pair's_order": {"agree": 3, "disagree": 0}}, "RPBE against r²SCAN": {"on_each_member's_sign": {"agree": 3, "disagree": 0}, "on_each_pair's_order": {"agree": 3, "disagree": 0}, "mean_difference": 0.247, "mean_absolute_difference_as_percent_of_the_mean_size": 3.0, "mean_absolute_difference_in_changes_between_members_as_percent_of_their_mean_size": 4.3}, "PBEsol against r²SCAN": {"on_each_member's_sign": {"agree": 3, "disagree": 0}, "on_each_pair's_order": {"agree": 3, "disagree": 0}, "mean_difference": 0.567, "mean_absolute_difference_as_percent_of_the_mean_size": 6.2, "mean_absolute_difference_in_changes_between_members_as_percent_of_their_mean_size": 5.7}}}, {"quantity": "S 2p3/2 binding energy from the Fermi level, in eV", "methods_and_checks": ["Plane-wave PAW DFT in VASP 6.6.1, as the difference of total energies with and without a core hole, corrected on a surface for the hole's periodic images. Each functional takes the same structure, which r²SCAN+rVV10 in our DFT code relaxed, mostly from a learned potential's proposal. Each element's binding energies are tied to one measured line, so the functionals' agreement on their size shows little, and it's their changes between members that test them. The runs have a frozen core, and on our test molecules r²SCAN's 2p shifts of Al, Si, P and S were on average 6 to 7% larger than all-electron PySCF's, by up to 0.6 eV, and some metals' were off by as large a share or more. A small shift whose initial- and final-state parts nearly cancel can be off by a larger one. A member with unlike atoms of an element gives the sort that its note names. Unless the quantity names an element, that atom can be of another element from one member to the next, as the one that binds comes first. Outside metals each face has its own zero, its vacuum level, so a change of binding energy between faces includes that of their potentials, and spectra wouldn't show it as it stands. Members can differ in their site and coverage, and their own records have the known errors."], "members": [{"member": "SOCl2", "note": "2p3/2 of S, bonded to 4 Mo of the surface", "r²SCAN": 161.61, "RPBE": 161.7, "PBEsol": 161.8}, {"member": "SF4", "note": "2p3/2 of S, bonded to 4 Mo of the surface; its sort is unchecked against measurements", "r²SCAN": 161.57, "RPBE": 161.68, "PBEsol": 161.78}, {"member": "SF6", "note": "2p3/2 of S, bonded to 4 Mo of the surface; its sort is unchecked against measurements", "r²SCAN": 161.53, "RPBE": 161.63, "PBEsol": 161.74}], "agreement": {"margin": 0.1, "all methods": {"on_each_member's_sign": {"agree": 3, "disagree": 0}, "on_each_pair's_order": {"agree": 0, "disagree": 0, "too_close_to_tell": 3}}, "RPBE against r²SCAN": {"on_each_member's_sign": {"agree": 3, "disagree": 0}, "on_each_pair's_order": {"agree": 0, "disagree": 0, "too_close_to_tell": 3}, "mean_difference": 0.1, "mean_absolute_difference_as_percent_of_the_mean_size": 0.1, "mean_absolute_difference_in_changes_between_members_as_percent_of_their_mean_size": null}, "PBEsol against r²SCAN": {"on_each_member's_sign": {"agree": 3, "disagree": 0}, "on_each_pair's_order": {"agree": 0, "disagree": 0, "too_close_to_tell": 3}, "mean_difference": 0.203, "mean_absolute_difference_as_percent_of_the_mean_size": 0.1, "mean_absolute_difference_in_changes_between_members_as_percent_of_their_mean_size": null}}}, {"quantity": "shift from the substrate's own line, of a surface atom that the species has changed, in eV", "methods_and_checks": ["Plane-wave PAW DFT in VASP 6.6.1, as the difference of total energies with and without a core hole, corrected on a surface for the hole's periodic images. Each functional takes the same structure, which r²SCAN+rVV10 in our DFT code relaxed, mostly from a learned potential's proposal. Each element's binding energies are tied to one measured line, so the functionals' agreement on their size shows little, and it's their changes between members that test them. The runs have a frozen core, and on our test molecules r²SCAN's 2p shifts of Al, Si, P and S were on average 6 to 7% larger than all-electron PySCF's, by up to 0.6 eV, and some metals' were off by as large a share or more. A small shift whose initial- and final-state parts nearly cancel can be off by a larger one. A member with unlike atoms of an element gives the sort that its note names. Unless the quantity names an element, that atom can be of another element from one member to the next, as the one that binds comes first. Outside metals each face has its own zero, its vacuum level, so a change of binding energy between faces includes that of their potentials, and spectra wouldn't show it as it stands. Members can differ in their site and coverage, and their own records have the known errors."], "members": [{"member": "SOCl2", "note": "3d5/2 of surface Mo bonded to 10 Mo, and to O of the species", "r²SCAN": -0.03, "RPBE": -0.06, "PBEsol": -0.06}, {"member": "SF4", "note": "3d5/2 of surface Mo bonded to 10 Mo, and to 2 F of the species; its sort is unchecked against measurements", "r²SCAN": 0.03, "RPBE": 0.0, "PBEsol": 0.02}, {"member": "SF6", "note": "3d5/2 of surface Mo bonded to 10 Mo, and to 2 F of the species; its sort is unchecked against measurements", "r²SCAN": 0.09, "RPBE": 0.07, "PBEsol": 0.08}], "agreement": {"margin": 0.1, "all methods": {"on_each_member's_sign": {"agree": 0, "disagree": 0, "too_close_to_tell": 3}, "on_each_pair's_order": {"agree": 1, "disagree": 0, "too_close_to_tell": 2}}, "RPBE against r²SCAN": {"on_each_member's_sign": {"agree": 0, "disagree": 0, "too_close_to_tell": 3}, "on_each_pair's_order": {"agree": 1, "disagree": 0, "too_close_to_tell": 2}, "mean_difference": -0.0267, "mean_absolute_difference_as_percent_of_the_mean_size": null, "mean_absolute_difference_in_changes_between_members_as_percent_of_their_mean_size": null}, "PBEsol against r²SCAN": {"on_each_member's_sign": {"agree": 0, "disagree": 0, "too_close_to_tell": 3}, "on_each_pair's_order": {"agree": 1, "disagree": 0, "too_close_to_tell": 2}, "mean_difference": -0.0167, "mean_absolute_difference_as_percent_of_the_mean_size": null, "mean_absolute_difference_in_changes_between_members_as_percent_of_their_mean_size": null}}}, {"quantity": "F 1s binding energy from the Fermi level, in eV", "methods_and_checks": ["Plane-wave PAW DFT in VASP 6.6.1, as the difference of total energies with and without a core hole, corrected on a surface for the hole's periodic images. Each functional takes the same structure, which r²SCAN+rVV10 in our DFT code relaxed, mostly from a learned potential's proposal. Each element's binding energies are tied to one measured line, so the functionals' agreement on their size shows little, and it's their changes between members that test them. The runs have a frozen core, and on our test molecules r²SCAN's 2p shifts of Al, Si, P and S were on average 6 to 7% larger than all-electron PySCF's, by up to 0.6 eV, and some metals' were off by as large a share or more. A small shift whose initial- and final-state parts nearly cancel can be off by a larger one. A member with unlike atoms of an element gives the sort that its note names. Unless the quantity names an element, that atom can be of another element from one member to the next, as the one that binds comes first. Outside metals each face has its own zero, its vacuum level, so a change of binding energy between faces includes that of their potentials, and spectra wouldn't show it as it stands. Members can differ in their site and coverage, and their own records have the known errors."], "members": [{"member": "SF4", "note": "1s of F, bonded to 3 Mo of the surface; its sort is unchecked against measurements", "r²SCAN": 684.71, "RPBE": 684.64, "PBEsol": 684.77}, {"member": "SF6", "note": "1s of F, bonded to 3 Mo of the surface; its sort is unchecked against measurements", "r²SCAN": 684.66, "RPBE": 684.6, "PBEsol": 684.73}], "agreement": {"margin": 0.1, "all methods": {"on_each_member's_sign": {"agree": 2, "disagree": 0}, "on_each_pair's_order": {"agree": 0, "disagree": 0, "too_close_to_tell": 1}}, "RPBE against r²SCAN": {"on_each_member's_sign": {"agree": 2, "disagree": 0}, "on_each_pair's_order": {"agree": 0, "disagree": 0, "too_close_to_tell": 1}, "mean_difference": -0.065, "mean_absolute_difference_as_percent_of_the_mean_size": 0.0, "mean_absolute_difference_in_changes_between_members_as_percent_of_their_mean_size": null}, "PBEsol against r²SCAN": {"on_each_member's_sign": {"agree": 2, "disagree": 0}, "on_each_pair's_order": {"agree": 0, "disagree": 0, "too_close_to_tell": 1}, "mean_difference": 0.065, "mean_absolute_difference_as_percent_of_the_mean_size": 0.0, "mean_absolute_difference_in_changes_between_members_as_percent_of_their_mean_size": null}}}]}